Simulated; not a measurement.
{"material": "amorphous SiO₂/largely crystalline HfO₂ with an oxide layer of 75% Tc and 25% Zr", "family": "dipole layers between amorphous silica and largely crystalline hafnia", "design": {"dopant": "Tc", "codopant": "Zr", "share": 25}, "added_cations_1e14_per_cm2": {"Tc": 5.44, "Zr": 1.81}, "method": "Learned potentials made this structure. NEP89 quenched the two films, and PET-MAD relaxed them, and then, with every mass set to 25 u, melted the middle of the stack at 5000 K, held it at 3200 K for 4.5 ps, cooled it to 1400 K in 9 ps and then to 100 K, and relaxed it. r²SCAN at 500 eV (PAW, Γ point, dipole correction) then relaxed it for up to 12 steps, towards 0.12 eV/Å. Atoms tagged 0 stayed where the potentials put them, and those tagged 2 moved as one body. The undoped stacks' and crystalline oxides' values were calculated beforehand in the DFT code, with the same PAW files. A threshold shift is the vacuum step of a blank, which is the same stack with a layer of HfO₂, less this stack's. In trials with Tc alone, no chain of bonds joined the silica to the hafnia in 8 of 11 cells. The shift of such a cell is that of two separate faces with the oxide between them, and not of a bonded gate stack.", "check_against_measurements": "This method missed its check: for six elements, differences between mean shifts were 0.32 V off, where 0.25 was allowed and predicting no change gives 0.44. That supports a large change's direction, and not its size. The other quantities are unchecked. No measured shift was compared for Tc. No measured shift was compared for Zr.", "limits": "There is no silicon channel, gate metal or fixed charge, and the layer was put at the interface by hand. The potentials have no explicit long-range electrostatics. PET-MAD's energies favour large dipoles more than r²SCAN's do, so it probably exaggerates differences between layers. The slab's free faces can set its gap. The melt's height is fixed by an assumed volume for each oxide, which the added thickness mostly repeats.", "note": "This is one small glass. Its step scatters from glass to glass by 0.6 to 1.2 V, depending on the layer, so only the mean of many is a prediction. A state's shares are as the DFT code divides it among the atoms, and another division would give other shares.", "zero_of_the_shifts": "The blank only adds HfO₂ to HfO₂, which should shift nothing, yet its vacuum step lies 0.26 ± 0.05 V from that of the stack with no layer, for an unknown cause. So the zero of these shifts is unsure by about that much, and those from the blank were mostly more negative than the measured ones. This layer's mean shift is negative from the blank and positive from the stack with no layer, so the calculation doesn't show which way it moves a threshold.", "r2SCAN": {"vacuum_step_hafnia_less_silica_eV": -1.943, "slab_gap_eV": 2.109, "highest_filled_state_shares": {"O": 0.96, "Si": 0.03, "Hf": 0.0, "Zr": 0.0, "Tc": 0.0}, "lowest_empty_state_shares": {"O": 0.43, "Si": 0.01, "Hf": 0.03, "Zr": 0.0, "Tc": 0.53}, "threshold_shift_V": 0.121, "largest_force_left_eV_per_angstrom": 1.008, "dopants": {"Tc": {"effective_coordination_number": 3.99, "oxygen_bond_angstrom": 1.724, "share_of_its_oxygens_on_Si": 0.08, "share_of_its_oxygens_on_Hf": 0.32}, "Zr": {"effective_coordination_number": 5.21, "oxygen_bond_angstrom": 2.061, "share_of_its_oxygens_on_Si": 0.18, "share_of_its_oxygens_on_Hf": 0.55}}, "Si_O_Si_bridges": 46, "oxygens_on_one_Si": 4, "O_O_bonds": 0}, "structure_from_the_learned_potentials": {"cell_angstrom": [10.5, 10.5, 32.0], "elements": "O O Si O O O O O O Si Si Si Si O O Si O Si O O O Si Si O O Si O O Si O O O O Si O Si Si O O Si O O O O O O O O Si O O O Si O O O O Si Si Si Si O Si Si O O O O O Si O O Hf O O Hf O Hf Hf O O O Hf Hf O O Hf O Hf O Hf O O O Hf O Hf O O O O O Hf O O O O O O O O O O O O O O O O Hf O O Hf Hf O O O Hf O O Hf Hf O O O Hf O O Hf Hf O Hf Hf Hf O O O O O O O O Zr O O O O O O Tc O O Zr O O Tc O Tc O Tc Tc O O Tc O O O", "tags": "110010010100100011101110111010101001111001101001011001010110000100111010212121212121211122222212111112212222111211112111111211222211222212212122111111111111111111111111111111111", "positions_angstrom": [[0.397, 3.299, 12.436], [4.646, 8.191, 10.093], [0.344, 5.976, 6.378], [9.718, 9.804, 5.566], [3.979, 5.15, 10.058], [4.152, 6.838, 8.064], [7.251, 0.693, 5.45], [8.745, 4.66, 11.517], [0.529, 8.757, 7.685], [6.22, 10.126, 11.449], [0.458, 9.596, 9.057], [3.5, 6.407, 6.637], [5.325, 7.457, 11.396], [6.832, 5.11, 6.928], [0.654, 3.058, 8.109], [5.507, 4.121, 6.796], [6.844, 10.245, 9.947], [8.369, 0.909, 13.398], [7.973, 5.745, 9.259], [6.113, 8.684, 8.07], [1.753, 2.516, 10.363], [4.972, 3.865, 9.886], [7.465, 5.234, 10.693], [4.323, 5.068, 6.18], [9.726, 10.474, 13.394], [10.004, 8.884, 13.38], [4.068, 6.726, 12.118], [5.189, 3.599, 8.304], [0.52, 2.129, 9.414], [5.562, 2.706, 5.924], [6.582, 6.435, 11.291], [8.28, 10.356, 7.654], [10.179, 0.183, 19.272], [6.818, 10.139, 8.337], [4.544, 0.043, 5.534], [1.892, 3.074, 11.898], [3.052, 5.807, 11.237], [5.984, 8.692, 12.159], [10.096, 8.616, 10.099], [5.759, 1.071, 6.087], [3.595, 9.379, 7.684], [0.758, 8.489, 12.454], [4.409, 2.688, 10.812], [9.48, 6.137, 7.307], [2.536, 4.546, 12.072], [8.721, 3.647, 7.658], [3.735, 7.748, 5.675], [4.753, 0.307, 11.516], [0.486, 8.895, 6.05], [9.667, 2.404, 10.3], [8.601, 8.04, 13.099], [1.92, 6.02, 6.855], [4.563, 8.34, 8.488], [1.297, 5.802, 20.891], [1.916, 9.595, 5.606], [6.462, 4.004, 10.497], [0.292, 7.362, 5.481], [1.039, 8.181, 10.891], [4.347, 1.742, 12.134], [8.717, 0.44, 6.182], [3.476, 9.358, 6.056], [0.119, 4.393, 5.899], [10.071, 3.192, 6.893], [9.451, 3.202, 11.736], [9.642, 1.796, 6.18], [0.574, 0.648, 8.681], [1.83, 9.299, 9.999], [2.806, 1.964, 12.653], [5.304, 1.932, 13.419], [8.234, 5.179, 7.795], [6.72, 7.79, 14.934], [5.866, 0.78, 7.684], [6.581, 5.994, 25.023], [4.662, 8.336, 20.751], [4.832, 7.107, 24.732], [3.012, 7.134, 21.104], [6.58, 4.621, 26.495], [4.747, 4.587, 22.395], [1.334, 3.33, 26.123], [10.325, 3.278, 22.274], [3.083, 4.621, 26.494], [2.684, 9.384, 17.816], [8.332, 8.58, 26.119], [6.543, 1.494, 21.044], [1.335, 9.835, 24.536], [4.595, 7.649, 16.696], [3.228, 1.786, 21.214], [8.005, 2.802, 21.519], [3.081, 5.994, 25.02], [3.081, 9.871, 26.495], [10.082, 0.747, 25.019], [10.082, 4.623, 26.496], [3.082, 2.18, 26.55], [6.582, 7.43, 26.548], [1.327, 9.697, 22.382], [1.333, 4.585, 24.539], [10.088, 7.153, 20.973], [10.099, 5.824, 22.896], [3.109, 4.244, 17.338], [8.567, 5.655, 14.726], [8.602, 5.665, 20.74], [8.33, 4.585, 24.54], [8.332, 3.33, 26.123], [3.032, 8.511, 22.681], [10.082, 2.182, 26.547], [3.081, 7.43, 26.546], [4.832, 1.858, 24.732], [10.082, 7.433, 26.547], [6.512, 0.49, 22.855], [8.228, 0.313, 20.906], [10.079, 7.925, 18.888], [8.33, 9.835, 24.535], [1.372, 8.383, 20.809], [10.013, 0.482, 22.865], [1.848, 7.184, 16.428], [2.984, 6.885, 18.972], [8.331, 7.109, 24.731], [3.084, 5.844, 22.861], [6.624, 5.377, 22.805], [6.489, 8.548, 16.956], [4.794, 5.842, 20.878], [3.16, 0.536, 22.892], [4.769, 9.576, 22.396], [6.582, 0.744, 25.022], [8.273, 8.147, 20.836], [6.894, 2.09, 19.029], [10.081, 9.873, 26.489], [1.333, 8.58, 26.119], [4.832, 9.832, 24.538], [1.333, 1.862, 24.732], [8.492, 4.56, 22.337], [1.312, 4.579, 22.46], [4.833, 4.583, 24.537], [6.583, 2.18, 26.548], [6.582, 9.871, 26.494], [4.832, 8.578, 26.121], [4.752, 0.463, 20.804], [8.332, 1.861, 24.731], [3.082, 0.744, 25.023], [8.25, 9.452, 22.419], [1.332, 7.11, 24.73], [6.395, 7.232, 20.617], [10.081, 5.995, 25.023], [4.833, 3.329, 26.121], [1.739, 3.907, 14.913], [6.235, 3.087, 16.467], [7.712, 1.026, 14.853], [0.816, 4.978, 18.13], [7.921, 9.848, 17.96], [10.419, 2.91, 19.581], [1.772, 6.728, 10.758], [8.593, 2.387, 12.805], [9.866, 1.597, 21.138], [6.467, 8.399, 22.492], [10.153, 8.179, 14.856], [2.915, 3.337, 22.436], [3.78, 2.063, 15.686], [5.159, 2.934, 21.374], [8.451, 7.735, 16.638], [3.222, 3.743, 15.681], [10.461, 9.772, 16.789], [6.479, 4.856, 18.662], [5.779, 1.392, 15.287], [5.657, 10.237, 16.321], [1.114, 2.385, 17.204], [1.239, 3.409, 18.527], [6.371, 7.736, 18.755], [7.095, 3.466, 17.95], [4.329, 4.725, 14.887], [8.431, 7.304, 14.863], [3.019, 7.773, 17.47], [10.084, 8.489, 22.548], [8.708, 3.708, 17.584], [9.622, 9.471, 18.192], [2.616, 2.99, 19.633], [7.348, 0.256, 12.365], [1.384, 0.869, 21.106]]}, "structure_after_r2SCAN": {"cell_angstrom": [10.5, 10.5, 32.0], "elements": "O O Si O O O O O O Si Si Si Si O O Si O Si O O O Si Si O O Si O O Si O O O O Si O Si Si O O Si O O O O O O O O Si O O O Si O O O O Si Si Si Si O Si Si O O O O O Si O O Hf O O Hf O Hf Hf O O O Hf Hf O O Hf O Hf O Hf O O O Hf O Hf O O O O O Hf O O O O O O O O O O O O O O O O Hf O O Hf Hf O O O Hf O O Hf Hf O O O Hf O O Hf Hf O Hf Hf Hf O O O O O O O O Zr O O O O O O Tc O O Zr O O Tc O Tc O Tc Tc O O Tc O O O", "tags": "110010010100100011101110111010101001111001101001011001010110000100111010212121212121211122222212111112212222111211112111111211222211222212212122111111111111111111111111111111111", "positions_angstrom": [[0.365, 3.339, 12.414], [4.621, 8.231, 10.096], [0.344, 5.976, 6.378], [9.718, 9.804, 5.566], [3.953, 5.197, 10.036], [4.152, 6.838, 8.064], [7.251, 0.693, 5.45], [8.796, 4.798, 11.424], [0.529, 8.757, 7.685], [6.205, 10.182, 11.477], [0.458, 9.596, 9.057], [3.5, 6.407, 6.637], [5.315, 7.516, 11.4], [6.832, 5.11, 6.928], [0.654, 3.058, 8.109], [5.507, 4.121, 6.796], [6.804, 10.28, 9.957], [8.373, 1.106, 13.286], [7.928, 5.819, 9.215], [6.113, 8.684, 8.07], [1.75, 2.499, 10.376], [4.966, 3.922, 9.877], [7.459, 5.333, 10.664], [4.323, 5.068, 6.18], [9.776, 10.761, 13.167], [10.073, 9.194, 13.449], [4.078, 6.741, 12.114], [5.189, 3.599, 8.304], [0.528, 2.128, 9.406], [5.562, 2.706, 5.924], [6.602, 6.539, 11.279], [8.28, 10.356, 7.654], [10.243, 1.85, 19.392], [6.818, 10.139, 8.337], [4.544, 0.043, 5.534], [1.873, 3.102, 11.893], [3.039, 5.854, 11.228], [5.94, 8.752, 12.187], [10.092, 8.656, 10.131], [5.759, 1.071, 6.087], [3.595, 9.379, 7.684], [0.756, 8.605, 12.52], [4.407, 2.761, 10.825], [9.48, 6.137, 7.307], [2.511, 4.576, 12.031], [8.721, 3.647, 7.658], [3.735, 7.748, 5.675], [4.776, 0.419, 11.636], [0.486, 8.895, 6.05], [9.668, 2.468, 10.252], [8.679, 8.27, 13.343], [1.92, 6.02, 6.855], [4.563, 8.34, 8.488], [1.329, 7.756, 21.24], [1.916, 9.595, 5.606], [6.451, 4.1, 10.498], [0.292, 7.362, 5.481], [1.026, 8.26, 10.951], [4.355, 1.873, 12.183], [8.717, 0.44, 6.182], [3.476, 9.358, 6.056], [0.119, 4.393, 5.899], [10.071, 3.192, 6.893], [9.447, 3.321, 11.646], [9.642, 1.796, 6.18], [0.574, 0.648, 8.681], [1.826, 9.334, 10.017], [2.802, 2.038, 12.688], [5.315, 2.23, 13.435], [8.234, 5.179, 7.795], [6.739, 8.701, 15.194], [5.866, 0.78, 7.684], [6.631, 7.961, 25.372], [4.829, 10.192, 21.157], [4.882, 9.074, 25.081], [3.113, 9.086, 21.422], [6.63, 6.588, 26.844], [4.762, 6.508, 22.736], [1.384, 5.297, 26.472], [10.34, 5.273, 22.599], [3.133, 6.588, 26.843], [3.16, 10.951, 17.611], [8.382, 10.548, 26.468], [6.62, 3.439, 21.328], [1.385, 11.803, 24.885], [4.825, 8.722, 17.134], [3.326, 3.666, 21.546], [8.041, 4.822, 21.734], [3.131, 7.961, 25.37], [3.132, 11.838, 26.844], [10.132, 2.714, 25.368], [10.132, 6.591, 26.845], [3.132, 4.147, 26.899], [6.632, 9.397, 26.897], [1.404, 11.647, 22.735], [1.384, 6.552, 24.888], [10.151, 9.125, 21.393], [10.118, 7.792, 23.228], [3.372, 5.33, 17.375], [8.305, 6.373, 15.306], [8.459, 7.721, 21.184], [8.38, 6.552, 24.889], [8.382, 5.297, 26.472], [3.116, 10.471, 23.002], [10.132, 4.149, 26.896], [3.131, 9.397, 26.895], [4.882, 3.826, 25.082], [10.132, 9.4, 26.896], [6.615, 2.454, 23.17], [8.361, 2.335, 21.209], [10.223, 9.518, 19.258], [8.38, 11.802, 24.884], [1.422, 10.328, 21.181], [10.072, 2.475, 23.218], [2.08, 8.626, 16.657], [3.0, 8.789, 19.33], [8.382, 9.077, 25.08], [3.123, 7.799, 23.209], [6.642, 7.36, 23.158], [6.738, 9.606, 17.299], [4.849, 7.703, 21.214], [3.223, 2.488, 23.244], [4.889, 11.489, 22.74], [6.632, 2.712, 25.372], [8.392, 10.206, 21.162], [6.76, 3.777, 19.235], [10.131, 11.84, 26.838], [1.383, 10.548, 26.468], [4.882, 11.799, 24.887], [1.384, 3.829, 25.081], [8.502, 6.504, 22.706], [1.352, 6.566, 22.798], [4.883, 6.55, 24.886], [6.633, 4.147, 26.898], [6.633, 11.838, 26.843], [4.882, 10.545, 26.47], [4.848, 2.347, 21.154], [8.382, 3.828, 25.08], [3.132, 2.712, 25.372], [8.35, 11.48, 22.756], [1.382, 9.077, 25.08], [6.614, 9.041, 21.137], [10.131, 7.963, 25.372], [4.883, 5.296, 26.47], [2.161, 4.879, 14.891], [6.793, 3.814, 16.343], [7.821, 1.314, 14.777], [1.216, 6.483, 18.142], [8.192, 11.116, 17.913], [10.672, 4.69, 19.845], [1.754, 6.802, 10.827], [8.454, 2.566, 12.63], [9.963, 3.604, 21.478], [6.616, 10.348, 22.918], [10.133, 8.892, 15.06], [2.908, 5.314, 22.61], [4.177, 3.128, 15.81], [5.221, 4.805, 21.82], [8.558, 8.577, 16.895], [3.61, 4.8, 15.736], [10.838, 11.09, 17.049], [6.542, 6.21, 17.822], [6.018, 2.111, 15.298], [5.821, 11.195, 16.564], [1.17, 3.792, 17.45], [1.475, 4.916, 18.651], [6.588, 9.224, 19.203], [7.26, 4.676, 17.786], [4.772, 5.77, 15.006], [8.34, 8.037, 15.187], [3.241, 9.28, 17.664], [10.159, 10.467, 22.951], [8.924, 4.853, 17.799], [9.873, 11.011, 18.408], [2.858, 4.543, 19.75], [7.326, 0.302, 12.405], [1.432, 2.777, 21.443]]}, "run_times": ["melt and quench of 2 cells with the learned potential PET-MAD, 64 runs (177 atoms): 2,389 to 5,946 s each on 4 vCPUs (AMD EPYC, Intel Xeon).", "r²SCAN relaxation, 128 runs (177 atoms): 175 to 1,146 s each on 16 vCPUs (AMD EPYC, Intel Xeon).", "HSE06 single point, 2 runs (177 atoms): 829 to 1,433 s each on 16 vCPUs (AMD EPYC, Intel Xeon)."]}